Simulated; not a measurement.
{"material": "amorphous Nb₀.₉Zr₀.₁O₂.₄₅ on GaSb", "family": "amorphous insulators on silicon, germanium and other cubic channels", "design": {"channel": "GaSb", "host": "Nb", "guest": "Zr", "share": 0.1, "nitrogen": 0}, "what": "one cell of amorphous Nb₀.₉Zr₀.₁O₂.₄₅", "formula": "Nb26Zr3O71", "method": "Quenched from the melt with the learned potential PET-MAD, which also gave the vibrations, and relaxed with its cell in r²SCAN (our DFT code). The gap with vibrations is from one snapshot, so its difference from the gap at rest is noisy. A gap is at Γ. It passes over one filled level for every 20 anions, and up to as many empty ones that are spread over fewer than ten atoms. Our DFT code is version 0.2.0, and VASP is version 6.6.1, in our patched build r10. PET-MAD gives forces in two ways, as the gradient of its energy and by a quicker direct prediction, which needn't agree with it. This cell was quenched with the gradient, and the glasses in the method's own check against measurements with the direct forces. The optical permittivity is from r²SCAN in VASP.", "check_against_measurements": {"summary": "This method failed its check, against internal photoemission from one group on 12 channels and photoemission from seven groups on silicon. Between channels, a change in the insulator's conduction edge over the channel's valence edge was 0.68 eV off (root mean square), where 0.5 was allowed and predicting no change gives 0.70. A change of insulator was 0.69 eV off for electrons, against 0.64, and 0.87 for holes, against 0.92. Without silica, both were about twice as far off as predicting no change. Against internal photoemission, the conduction edges of insulators other than silica lay 0.5 eV too low on silicon, on average, and 0.5 eV too high on germanium. Barriers for holes were 0.7 eV too high on average, and Al₂O₃'s and HfO₂'s on silicon 0.9 to 2.3 eV too high. Nine of the alloy channels weren't compared, SiGe among them. The channel's gap, which the barrier for electrons subtracts, is unchecked, as are the density, the permittivity and the bonds.", "properties": {}}, "caveats": ["By our own rule, a cell is partly crystallised if its cations' strongest Bragg peak is over half a perfect crystal's. Glassy ones have 0.15 to 0.4 of it, and some lie between.", "The hybrid's gaps of these glasses can miss those of real films by about 2 eV either way. Silica's is 9.9 eV against a measured 8.9 (Afanas'ev and Stesmans, 2000)."], "quench_ps": 13.8, "partly_crystallised": false, "density_g_cm3": 4.147, "optical_permittivity_zz": 4.433, "gap_ev": {"r2scan": 3.401, "hse06": 4.425, "dielectric_dependent_pbe0": 4.971, "dielectric_dependent_pbe0_with_vibrations": 4.834}, "cations": {"Nb": {"anions_around": 5.538, "median_bond_angstrom": 1.953}, "Zr": {"anions_around": 6.0, "median_bond_angstrom": 2.088}}, "largest_force_left_ev_angstrom": 0.042, "structure_from_learned_potential": {"lattice_angstrom": [[11.756, 0.0, 0.0], [0.0, 11.756, 0.0], [0.0, 0.0, 11.756]], "sites_fractional": [["O", 0.6854, 0.3849, 0.4857], ["O", 0.3235, 0.0429, 0.345], ["O", 0.1535, 0.5254, 0.3822], ["Nb", 0.5632, 0.8456, 0.1547], ["Nb", 0.5899, 0.3538, 0.7026], ["O", 0.0055, 0.4233, 0.1737], ["O", 0.1166, 0.8451, 0.7092], ["Nb", 0.8314, 0.9532, 0.1327], ["O", 0.1226, 0.642, 0.8503], ["O", 0.1759, 0.0063, 0.5067], ["Nb", 0.1648, 0.6787, 0.4061], ["O", 0.7069, 0.4478, 0.1602], ["O", 0.1033, 0.8487, 0.3672], ["Nb", 0.2575, 0.4035, 0.4443], ["O", 0.2004, 0.9296, 0.1788], ["O", 0.831, 0.6651, 0.7859], ["O", 0.7688, 0.0835, 0.6052], ["O", 0.3079, 0.5597, 0.7776], ["O", 0.0058, 0.6853, 0.4492], ["O", 0.9551, 0.993, 0.034], ["Nb", 0.0648, 0.9616, 0.6192], ["Nb", 0.821, 0.5222, 0.7442], ["O", 0.9723, 0.06, 0.7039], ["O", 0.5548, 0.93, 0.0181], ["O", 0.7615, 0.9877, 0.8645], ["O", 0.3376, 0.3967, 0.9455], ["O", 0.1837, 0.0753, 0.7036], ["O", 0.4893, 0.8907, 0.2892], ["Nb", 0.7629, 0.9235, 0.5603], ["O", 0.7572, 0.3083, 0.7318], ["Zr", 0.3084, 0.1141, 0.5846], ["O", 0.6635, 0.503, 0.7358], ["Nb", 0.834, 0.4185, 0.4564], ["O", 0.22, 0.4593, 0.5917], ["Nb", 0.7913, 0.8438, 0.8651], ["Nb", 0.723, 0.2776, 0.1546], ["Nb", 0.351, 0.554, 0.6262], ["O", 0.21, 0.3345, 0.2924], ["O", 0.6362, 0.6962, 0.1746], ["Nb", 0.0631, 0.2957, 0.2627], ["O", 0.2134, 0.2835, 0.8119], ["O", 0.0418, 0.2159, 0.1179], ["Zr", 0.3964, 0.9491, 0.9542], ["Nb", 0.0936, 0.1828, 0.7895], ["Nb", 0.2338, 0.7798, 0.1165], ["Nb", 0.1746, 0.9981, 0.3244], ["O", 0.7824, 0.8119, 0.4402], ["O", 0.8048, 0.5291, 0.3406], ["O", 0.5266, 0.3063, 0.84], ["O", 0.9253, 0.2031, 0.8541], ["O", 0.4559, 0.6845, 0.6545], ["O", 0.4316, 0.0054, 0.5386], ["O", 0.2801, 0.2513, 0.4984], ["O", 0.6817, 0.9413, 0.2025], ["O", 0.2808, 0.6267, 0.0295], ["O", 0.8565, 0.3136, 0.0387], ["O", 0.9178, 0.935, 0.2631], ["Nb", 0.4925, 0.0219, 0.3935], ["Nb", 0.9262, 0.8035, 0.3708], ["O", 0.8456, 0.2555, 0.5249], ["O", 0.5816, 0.2311, 0.6046], ["Zr", 0.6801, 0.1936, 0.4669], ["O", 0.2429, 0.8672, 0.9356], ["O", 0.6102, 0.8706, 0.6026], ["O", 0.4338, 0.9089, 0.7945], ["O", 0.863, 0.5809, 0.0657], ["O", 0.5218, 0.1724, 0.3762], ["O", 0.6536, 0.0155, 0.4386], ["O", 0.8077, 0.1202, 0.1097], ["O", 0.3845, 0.486, 0.4504], ["O", 0.7918, 0.8296, 0.0347], ["O", 0.9568, 0.8387, 0.871], ["O", 0.9009, 0.4542, 0.8632], ["O", 0.8734, 0.7148, 0.2505], ["O", 0.5912, 0.2362, 0.1096], ["O", 0.972, 0.3461, 0.3812], ["O", 0.2378, 0.7078, 0.2584], ["O", 0.3719, 0.121, 0.9551], ["Nb", 0.9461, 0.4502, 0.0243], ["Nb", 0.3715, 0.2512, 0.8651], ["O", 0.4624, 0.4406, 0.6516], ["O", 0.8758, 0.4986, 0.5879], ["O", 0.3949, 0.8245, 0.0909], ["O", 0.0938, 0.7596, 0.047], ["Nb", 0.9496, 0.1512, 0.0083], ["O", 0.7452, 0.2497, 0.3106], ["Nb", 0.7644, 0.5944, 0.196], ["Nb", 0.8654, 0.2041, 0.6795], ["O", 0.2627, 0.6795, 0.5269], ["Nb", 0.2389, 0.5224, 0.9252], ["O", 0.9441, 0.928, 0.5155], ["O", 0.0888, 0.1282, 0.3125], ["O", 0.0104, 0.274, 0.6731], ["O", 0.383, 0.1817, 0.7228], ["Nb", 0.1051, 0.7912, 0.8773], ["O", 0.8133, 0.8611, 0.689], ["O", 0.6362, 0.7722, 0.8285], ["O", 0.1007, 0.4532, 0.9728], ["Nb", 0.5304, 0.8065, 0.7199], ["O", 0.0988, 0.1157, 0.9315]]}, "structure_after_r2scan": {"lattice_angstrom": [[11.944, 0.033, -0.545], [0.033, 10.991, 0.063], [-0.545, 0.063, 11.693]], "sites_fractional": [["O", 0.6939, 0.3983, 0.4188], ["O", 0.3064, 0.0396, 0.3463], ["O", 0.154, 0.4764, 0.388], ["Nb", 0.5622, 0.8627, 0.1461], ["Nb", 0.5807, 0.3214, 0.7287], ["O", 0.0255, 0.4489, 0.1786], ["O", 0.1234, 0.8304, 0.7196], ["Nb", 0.8484, 0.9236, 0.1272], ["O", 0.0906, 0.615, 0.8499], ["O", 0.1903, 0.0016, 0.5263], ["Nb", 0.1644, 0.6481, 0.3919], ["O", 0.7114, 0.4351, 0.161], ["O", 0.1176, 0.8331, 0.3838], ["Nb", 0.297, 0.3638, 0.4514], ["O", 0.1827, 0.9276, 0.1913], ["O", 0.7668, 0.6834, 0.7995], ["O", 0.7902, 0.0843, 0.575], ["O", 0.2841, 0.56, 0.7837], ["O", 0.0035, 0.6542, 0.3989], ["O", 0.971, 0.9747, 0.0405], ["Nb", 0.0767, 0.9587, 0.6291], ["Nb", 0.8014, 0.5439, 0.7371], ["O", 0.9891, 0.0584, 0.7149], ["O", 0.5425, 0.9202, 0.9965], ["O", 0.7972, 0.0356, 0.804], ["O", 0.3562, 0.4015, 0.9776], ["O", 0.194, 0.083, 0.727], ["O", 0.4955, 0.9411, 0.2685], ["Nb", 0.7443, 0.915, 0.5281], ["O", 0.7367, 0.2619, 0.7691], ["Zr", 0.3319, 0.0854, 0.6342], ["O", 0.6629, 0.4717, 0.7096], ["Nb", 0.8381, 0.4427, 0.4584], ["O", 0.2405, 0.4139, 0.5904], ["Nb", 0.7788, 0.8753, 0.8273], ["Nb", 0.7314, 0.2494, 0.1556], ["Nb", 0.342, 0.5431, 0.6439], ["O", 0.2346, 0.3105, 0.2979], ["O", 0.6244, 0.6999, 0.1613], ["Nb", 0.0756, 0.3269, 0.2849], ["O", 0.2279, 0.3026, 0.8267], ["O", 0.0485, 0.2165, 0.1535], ["Zr", 0.3788, 0.9378, 0.9329], ["Nb", 0.1024, 0.1972, 0.8078], ["Nb", 0.2279, 0.7877, 0.1199], ["Nb", 0.1556, 0.0029, 0.343], ["O", 0.791, 0.8247, 0.4074], ["O", 0.8057, 0.5716, 0.3346], ["O", 0.5464, 0.2994, 0.8876], ["O", 0.9392, 0.2084, 0.8732], ["O", 0.4408, 0.6937, 0.6593], ["O", 0.4395, 0.9771, 0.5475], ["O", 0.3437, 0.2071, 0.5084], ["O", 0.6983, 0.9398, 0.1845], ["O", 0.2592, 0.616, 0.0276], ["O", 0.8658, 0.316, 0.0482], ["O", 0.9634, 0.9538, 0.2707], ["Nb", 0.468, 0.0506, 0.3873], ["Nb", 0.9425, 0.813, 0.3641], ["O", 0.8218, 0.2994, 0.5664], ["O", 0.5787, 0.2362, 0.5946], ["Zr", 0.6834, 0.2116, 0.4634], ["O", 0.2247, 0.8622, 0.9394], ["O", 0.6108, 0.8239, 0.554], ["O", 0.396, 0.9372, 0.7585], ["O", 0.8563, 0.5844, 0.0645], ["O", 0.5132, 0.2014, 0.36], ["O", 0.6278, 0.0267, 0.4481], ["O", 0.8253, 0.1068, 0.1028], ["O", 0.4012, 0.4787, 0.4679], ["O", 0.7796, 0.8529, 0.9932], ["O", 0.9416, 0.8301, 0.8504], ["O", 0.8894, 0.4707, 0.8576], ["O", 0.8629, 0.764, 0.2117], ["O", 0.5992, 0.2046, 0.1068], ["O", 0.9529, 0.3635, 0.3825], ["O", 0.2374, 0.6882, 0.2567], ["O", 0.3701, 0.1138, 0.9676], ["Nb", 0.9459, 0.4537, 0.0207], ["Nb", 0.3932, 0.2621, 0.8964], ["O", 0.4572, 0.439, 0.6991], ["O", 0.8588, 0.5499, 0.5884], ["O", 0.3845, 0.8297, 0.0912], ["O", 0.0833, 0.7509, 0.0481], ["Nb", 0.9715, 0.1461, 0.0264], ["O", 0.751, 0.2012, 0.3078], ["Nb", 0.7553, 0.5952, 0.1842], ["Nb", 0.8582, 0.1892, 0.7065], ["O", 0.2475, 0.6582, 0.529], ["Nb", 0.2244, 0.5005, 0.9261], ["O", 0.9665, 0.9107, 0.5132], ["O", 0.0853, 0.1497, 0.3606], ["O", 0.999, 0.2849, 0.7004], ["O", 0.4133, 0.206, 0.7413], ["Nb", 0.0843, 0.7748, 0.8814], ["O", 0.8089, 0.8528, 0.662], ["O", 0.6157, 0.8653, 0.7785], ["O", 0.0943, 0.4183, 0.974], ["Nb", 0.5032, 0.8442, 0.6604], ["O", 0.1166, 0.1253, 0.9555]]}, "run_times": ["r²SCAN and HSE06 on the channel's crystal in our DFT code (8 atoms): 64 s on 16 vCPUs (AMD EPYC).", "melt and quench of the insulator on the channel with PET-MAD, 10 runs (245 atoms): 671 to 1,405 s each on 16 vCPUs (AMD EPYC, Intel Xeon).", "r²SCAN relaxation of the stack in our DFT code, 10 runs (245 atoms): 485 to 828 s each on 16 vCPUs (AMD EPYC, Intel Xeon).", "melt, quench and vibrations of the glass with PET-MAD, on its energy's gradient, 6 runs (100 atoms): 3,254 to 3,373 s each on 4 vCPUs (AMD EPYC).", "r²SCAN relaxation of the glass in our DFT code, 6 runs (100 atoms): 130 to 1,316 s each on 16 vCPUs (AMD EPYC, Intel Xeon).", "levels of the glass in our DFT code, once with HSE06 and twice with dielectric-dependent PBE0, 6 runs (100 atoms): 239 to 862 s each on 16 vCPUs (AMD EPYC, Intel Xeon)."]}